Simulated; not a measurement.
{"formula": "La4FeSb2S10", "space_group": "Pbcm", "property": "effective masses", "method": {"name": "r²SCAN without spin–orbit coupling or phonons, as the bare bands' conductivity masses, averaged over each edge's carriers at 300 K", "program": "The DFT code and BoltzTraP2 26.3.1", "known_error": "We have no test on magnets, whose masses depend strongly on the functional."}, "notes": ["A carrier's mass is the harmonic mean over directions.", "The distance to the next band is the least at one k-point, among the states within 0.1 eV of the edge.", "The moments are held in their order, which a real crystal may have lost at 300 K. Another order, even of nearly the same energy, can halve or double a heavy mass.", "Values are capped at 50 mₑ. A heavier mass is only rough, and the interpolation's noise can make it far too light.", "The remaining notes are on the crystal's structure and ground state.", "r²SCAN can choose the wrong magnetic order, or give one to a crystal that really has none."], "caution": "Some of these results are doubtful; see the notes after them.", "structure": {"cell": {"a": 15.109, "b": 7.679, "c": 13.352}, "sites": [["La", "4c", 0.1245, 0.25, 0], ["La", "4c", 0.6256, 0.25, 0], ["La", "4d", 0.1907, 0.618, 0.25], ["La", "4d", 0.4376, 0.3773, 0.25], ["Fe", "4c", 0.3767, 0.25, 0], ["Sb", "4d", 0.0366, 0.9566, 0.25], ["Sb", "4d", 0.2841, 0.0455, 0.25], ["S", "4d", 0.1265, 0.2354, 0.25], ["S", "4d", 0.3739, 0.7598, 0.25], ["S", "8e", 0.0441, 0.5744, 0.1049], ["S", "8e", 0.2088, 0.588, 0.605], ["S", "8e", 0.2914, 0.0768, 0.6012], ["S", "8e", 0.4639, 0.0884, 0.1045]], "relaxed_in": "r²SCAN", "starting_structure": "a measured one from the Crystallography Open Database"}, "values": {"electron_mass_mₑ": 2.8, "electron_masses_by_direction_mₑ": {"along c": 1.1, "along b": 10, "along a": 17}, "electron_density_of_states_mass_mₑ": 3.2, "effective_density_of_conduction_states_at_300_K_per_cm3": 1.4e+20, "conduction_bottom_at": "Γ", "distance_to_the_next_conduction_band_of_its_spin_eV": 0.02, "hole_mass_mₑ": 2.7, "hole_masses_by_direction_mₑ": {"along c": 1.0, "along b": 9.3, "along a": "over 50"}, "hole_density_of_states_mass_mₑ": 3.3, "effective_density_of_valence_states_at_300_K_per_cm3": 1.5e+20, "valence_top_at": "Γ", "distance_to_the_next_valence_band_of_its_spin_eV": 0.13}, "ground_state": {"method": "r²SCAN", "program": "dft", "energy_above_hull_meV_per_atom": 0, "magnetic_order": "antiferromagnetic"}, "notes_on_the_results": {"notes": ["Holes, whose edge lies at Γ: 1.00 mₑ along c, 9.32 along b and 580 along a, with a harmonic mean of 2.70. Their density-of-states mass, with all bands and valleys, is 3.29 mₑ. At the edge's own wavevector, the next band of its spin lies 0.34 eV lower. Among the states within 0.1 eV of the edge, that vertical distance falls to about 0.13 eV.", "The gap of these bands, 0.39 eV, is well under HSE06's, 2.03, but HSE06 can overstate the gaps of such compounds, so either may be the nearer.", "The real crystal may be a metal, without these band edges.", "The remaining notes are on the crystal's structure and ground state.", "The ground state's band edges weren't searched for again with spin–orbit coupling, so its gap with that may be too wide.", "Without a U, the gap in r²SCAN of a compound with moments on an open d shell can be several times too narrow."]}, "run_times": {"this_property": ["r²SCAN single point with band energies, 9 runs (68 atoms, 45 k-points, spin-polarised): from 2.6 min (bands at 1 k-point) to 28 min (bands at 160 k-points) on 16 vCPUs (AMD EPYC), summing to 2.6 h.", "BoltzTraP2, band interpolation and Boltzmann transport (68 atoms, 16 bands, 310 irreducible k-points): 5 s on 4 vCPUs (AMD EPYC).", "Together these used 42 vCPU-hours."]}}